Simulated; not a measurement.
{"material": "amorphous SiO₂/largely crystalline HfO₂ with an oxide layer of 75% Dy and 25% Lu", "family": "dipole layers between amorphous silica and largely crystalline hafnia", "design": {"dopant": "Dy", "codopant": "Lu", "share": 25}, "added_cations_1e14_per_cm2": {"Dy": 5.44, "Lu": 1.81}, "method": "Learned potentials made this structure. NEP89 quenched the two films, and PET-MAD relaxed them, and then, with every mass set to 25 u, melted the middle of the stack at 5000 K, held it at 3200 K for 4.5 ps, cooled it to 1400 K in 9 ps and then to 100 K, and relaxed it. r²SCAN in our DFT code at 500 eV (PAW, Γ point, dipole correction) then relaxed it for up to 12 steps, towards 0.12 eV/Å. Atoms tagged 0 stayed where the potentials put them, and those tagged 2 moved as one body. The undoped stacks' and crystalline oxides' values were calculated beforehand in our DFT code, with the same PAW files. A threshold shift is the vacuum step of a blank, which is the same stack with a layer of HfO₂, less this stack's. The learned potential is poor for open 4f shells, so it melted Y in place of Dy, and only the DFT relaxation tells the two apart. There Dy is trivalent, with its 4f electrons held in the core, so their levels are left out of the gap.", "check_against_measurements": "This method missed its check: for six elements, differences between mean shifts were 0.32 V off, where 0.25 was allowed and predicting no change gives 0.44. That supports a large change's direction, and not its size. The other quantities are unchecked. Measured with Dy alone, in other stacks: about −0.25 V from a 1 nm cap, of which an unknown share reached the interface (Van Elshocht et al., Journal of Vacuum Science and Technology B 27, 209, 2009). No measured shift was compared for Lu.", "limits": "There is no silicon channel, gate metal or fixed charge, and the layer was put at the interface by hand. The potentials have no explicit long-range electrostatics. PET-MAD's energies favour large dipoles more than r²SCAN's do, so it probably exaggerates differences between layers. The slab's free faces can set its gap. The melt's height is fixed by an assumed volume for each oxide, which the added thickness mostly repeats.", "note": "This is one small glass. Its step scatters from glass to glass by 0.6 to 1.2 V, depending on the layer, so only the mean of many is a prediction. A state's shares are as our DFT code divides it among the atoms, and another division would give other shares.", "caution": "Some of these results are doubtful; see the notes after them.", "zero_of_the_shifts": "The blank only adds HfO₂ to HfO₂, which should shift nothing, yet its vacuum step lies 0.26 ± 0.05 V from that of the stack with no layer, for an unknown cause. So the zero of these shifts is unsure by about that much, and those from the blank were mostly more negative than the measured ones.", "threshold_shift_of_all_cells_V": {"mean": -0.38, "standard_error": 0.07, "cells": 128, "mean_from_the_stack_with_no_layer": -0.116}, "r2SCAN": {"vacuum_step_hafnia_less_silica_eV": -0.029, "slab_gap_eV": 4.034, "highest_filled_state_shares": {"O": 0.96, "Si": 0.0, "Hf": 0.04, "Lu": 0.0, "Dy": 0.0}, "lowest_empty_state_shares": {"O": 0.57, "Si": 0.28, "Hf": 0.13, "Lu": 0.0, "Dy": 0.02}, "threshold_shift_V": -1.589, "largest_force_left_eV_per_angstrom": 0.062, "dopants": {"Dy": {"effective_coordination_number": 5.21, "oxygen_bond_angstrom": 2.266, "share_of_its_oxygens_on_Si": 0.44, "share_of_its_oxygens_on_Hf": 0.66}, "Lu": {"effective_coordination_number": 5.54, "oxygen_bond_angstrom": 2.221, "share_of_its_oxygens_on_Si": 0.85, "share_of_its_oxygens_on_Hf": 0.23}}, "Si_O_Si_bridges": 40, "oxygens_on_one_Si": 16, "O_O_bonds": 0}, "structure_from_the_learned_potentials": {"cell_angstrom": [10.5, 10.5, 30.0], "elements": "O O O O O O Si Si O Si Si O Si Si O O O Si O O O O O Si O Si O O O O O O Si O O Si Si Si O Si O O O O Si O O O Si O O Si Si Si O Si O O O Si O Si O O O Si O O O Si O O O Hf O Hf O O Hf O O O O O Hf Hf O O O O O O Hf O Hf O O O O Hf O O O O O O Hf Hf Hf Hf O O Hf O O O Hf Hf O O O Hf O O O Hf Hf Hf O Hf O O O Hf Hf O O Hf O O O O O Hf O Lu O O Dy O Dy Lu O O O Dy O O Dy O Dy Dy O O", "tags": "01001011010111000000111110000110010111011001010100001110001000111111111121122112221212221211211211112221111212112222212221212222212112111211211111111111111111111111", "positions_angstrom": [[6.141, 8.973, 7.778], [10.067, 5.469, 15.341], [9.391, 1.949, 9.538], [10.166, 5.298, 6.732], [0.79, 7.789, 10.478], [6.963, 2.756, 8.89], [8.339, 3.208, 9.66], [1.948, 8.757, 16.144], [1.742, 6.793, 5.96], [4.764, 8.694, 10.81], [8.683, 5.002, 7.338], [8.784, 0.381, 11.647], [7.666, 3.588, 12.762], [6.05, 7.155, 14.436], [5.403, 3.307, 6.932], [3.148, 7.397, 8.136], [1.824, 9.548, 8.461], [3.17, 6.574, 6.732], [3.683, 3.306, 8.91], [4.172, 9.455, 9.527], [4.059, 9.245, 12.139], [6.64, 0.35, 13.272], [8.803, 7.972, 11.341], [3.46, 3.403, 10.489], [6.361, 8.715, 11.026], [0.199, 6.823, 6.482], [8.494, 9.266, 7.054], [4.538, 7.1, 6.003], [6.724, 8.22, 5.482], [3.55, 1.929, 11.18], [0.316, 4.182, 13.056], [7.877, 6.436, 7.116], [0.592, 8.653, 9.048], [2.003, 4.045, 10.894], [10.077, 9.801, 9.531], [9.021, 0.415, 10.049], [10.341, 7.984, 11.851], [2.586, 1.742, 12.503], [7.638, 0.006, 9.292], [7.286, 7.567, 11.699], [4.547, 7.024, 17.473], [3.407, 5.007, 6.983], [8.854, 4.558, 8.911], [10.4, 6.678, 12.862], [5.357, 8.448, 6.421], [8.418, 4.868, 13.527], [4.016, 9.436, 6.763], [2.994, 0.774, 13.712], [8.147, 7.855, 6.272], [7.968, 3.675, 6.652], [6.979, 1.038, 6.945], [7.304, 10.127, 7.765], [1.798, 4.326, 12.49], [5.274, 5.778, 10.387], [9.087, 10.492, 14.308], [4.506, 4.257, 7.899], [0.11, 7.644, 7.884], [5.345, 5.358, 8.812], [7.201, 7.492, 13.319], [3.329, 9.028, 8.211], [9.567, 7.525, 5.504], [6.842, 2.643, 7.28], [7.97, 3.574, 11.178], [8.418, 2.31, 13.42], [4.328, 7.091, 10.675], [8.179, 0.706, 13.151], [4.565, 4.484, 11.109], [1.594, 7.304, 16.866], [6.725, 6.164, 11.028], [9.963, 5.381, 13.735], [0.672, 9.054, 12.719], [2.812, 8.693, 14.788], [10.336, 3.544, 24.516], [5.22, 5.145, 17.126], [7.127, 5.275, 17.926], [10.334, 10.234, 22.99], [5.085, 9.116, 22.703], [6.618, 4.611, 20.712], [1.65, 0.657, 20.178], [5.084, 6.394, 22.504], [5.085, 3.864, 22.694], [6.832, 3.545, 24.513], [2.902, 2.451, 20.366], [8.584, 9.119, 22.698], [5.204, 0.059, 20.287], [6.834, 4.983, 22.984], [10.337, 6.35, 24.456], [10.332, 1.101, 24.467], [7.123, 10.469, 20.803], [1.584, 9.114, 22.699], [5.424, 1.72, 19.252], [3.319, 4.887, 20.878], [1.584, 7.642, 24.087], [3.356, 10.378, 20.946], [4.758, 3.548, 20.362], [8.585, 3.869, 22.701], [8.016, 2.721, 19.357], [1.693, 0.997, 18.253], [1.583, 3.604, 18.072], [5.108, 9.262, 17.102], [5.092, 1.143, 22.506], [8.584, 6.397, 22.501], [3.331, 8.79, 24.518], [6.246, 3.165, 16.689], [1.708, 8.756, 19.728], [2.988, 9.219, 17.311], [7.103, 1.771, 17.758], [1.584, 2.395, 24.092], [8.275, 4.857, 19.495], [5.084, 7.643, 24.09], [3.898, 4.236, 15.841], [4.524, 0.47, 16.201], [10.337, 4.981, 22.984], [3.335, 6.348, 24.459], [1.589, 6.392, 22.501], [10.333, 8.792, 24.514], [3.334, 10.228, 22.989], [10.327, 6.308, 17.388], [6.834, 6.351, 24.458], [6.835, 8.792, 24.516], [8.586, 1.149, 22.506], [1.578, 4.053, 20.023], [1.586, 3.862, 22.697], [6.297, 5.796, 15.307], [3.336, 3.542, 24.515], [3.335, 4.98, 22.985], [8.584, 7.647, 24.086], [5.086, 2.397, 24.088], [3.337, 1.1, 24.459], [8.909, 1.096, 20.338], [1.58, 1.142, 22.509], [4.809, 9.038, 19.107], [4.356, 4.131, 18.562], [6.835, 10.235, 22.991], [0.048, 2.257, 17.638], [10.346, 10.268, 20.881], [9.583, 4.375, 17.771], [8.585, 2.396, 24.093], [5.866, 8.514, 15.326], [6.864, 10.265, 17.389], [6.839, 1.102, 24.466], [10.351, 4.919, 20.844], [9.233, 0.561, 18.39], [2.862, 7.625, 18.62], [2.521, 5.652, 12.983], [4.454, 4.683, 13.865], [2.818, 3.247, 13.217], [0.641, 9.651, 15.954], [3.078, 2.331, 16.858], [1.045, 1.97, 15.894], [8.943, 9.726, 16.49], [0.713, 0.46, 14.154], [1.035, 1.535, 12.311], [9.322, 6.646, 19.183], [9.161, 7.667, 16.707], [2.637, 7.769, 12.88], [8.701, 2.192, 16.538], [0.168, 2.28, 20.013], [8.091, 4.264, 15.981], [6.163, 3.674, 13.238], [4.825, 10.239, 14.079], [0.313, 7.302, 20.652], [1.544, 6.144, 19.156], [4.692, 6.842, 13.622]]}, "structure_after_r2SCAN": {"cell_angstrom": [10.5, 10.5, 30.0], "elements": "O O O O O O Si Si O Si Si O Si Si O O O Si O O O O O Si O Si O O O O O O Si O O Si Si Si O Si O O O O Si O O O Si O O Si Si Si O Si O O O Si O Si O O O Si O O O Si O O O Hf O Hf O O Hf O O O O O Hf Hf O O O O O O Hf O Hf O O O O Hf O O O O O O Hf Hf Hf Hf O O Hf O O O Hf Hf O O O Hf O O O Hf Hf Hf O Hf O O O Hf Hf O O Hf O O O O O Hf O Lu O O Dy O Dy Lu O O O Dy O O Dy O Dy Dy O O", "tags": "01001011010111000000111110000110010111011001010100001110001000111111111121122112221212221211211211112221111212112222212221212222212112111211211111111111111111111111", "positions_angstrom": [[6.141, 8.973, 7.778], [10.146, 5.147, 15.181], [9.391, 1.949, 9.538], [10.166, 5.298, 6.732], [0.797, 7.718, 10.416], [6.963, 2.756, 8.89], [8.342, 3.197, 9.656], [2.041, 8.436, 16.054], [1.742, 6.793, 5.96], [4.788, 8.698, 10.798], [8.683, 5.002, 7.338], [8.827, 0.378, 11.638], [7.586, 3.412, 12.735], [6.071, 6.899, 14.31], [5.403, 3.307, 6.932], [3.148, 7.397, 8.136], [1.824, 9.548, 8.461], [3.17, 6.574, 6.732], [3.683, 3.306, 8.91], [4.172, 9.455, 9.527], [4.09, 9.239, 12.128], [6.814, 0.075, 13.352], [8.805, 7.949, 11.238], [3.472, 3.355, 10.487], [6.38, 8.674, 10.982], [0.199, 6.823, 6.482], [8.494, 9.266, 7.054], [4.538, 7.1, 6.003], [6.724, 8.22, 5.482], [3.682, 1.913, 11.201], [0.183, 3.974, 12.82], [7.877, 6.436, 7.116], [0.592, 8.653, 9.048], [1.977, 3.93, 10.811], [10.077, 9.801, 9.531], [9.03, 0.415, 10.049], [10.323, 7.795, 11.786], [2.745, 1.618, 12.533], [7.638, 0.006, 9.292], [7.306, 7.507, 11.626], [4.726, 6.612, 17.395], [3.407, 5.007, 6.983], [8.854, 4.558, 8.911], [10.205, 6.44, 12.684], [5.357, 8.448, 6.421], [8.313, 4.686, 13.506], [4.016, 9.436, 6.763], [3.306, 0.877, 13.84], [8.147, 7.855, 6.272], [7.968, 3.675, 6.652], [6.979, 1.038, 6.945], [7.304, 10.127, 7.765], [1.696, 4.211, 12.389], [5.247, 5.77, 10.382], [9.308, 10.348, 14.236], [4.506, 4.257, 7.899], [0.11, 7.644, 7.884], [5.345, 5.358, 8.812], [7.229, 7.332, 13.231], [3.329, 9.028, 8.211], [9.567, 7.525, 5.504], [6.842, 2.643, 7.28], [7.977, 3.488, 11.178], [8.368, 2.192, 13.49], [4.311, 7.096, 10.668], [8.308, 0.569, 13.187], [4.509, 4.503, 11.108], [1.723, 6.924, 16.649], [6.726, 6.122, 10.946], [9.878, 5.155, 13.598], [0.696, 8.751, 12.727], [2.767, 8.647, 14.61], [10.502, 3.037, 24.318], [5.402, 4.757, 16.961], [7.324, 4.79, 17.731], [10.5, 9.728, 22.793], [5.251, 8.609, 22.506], [6.799, 4.148, 20.523], [1.815, 0.161, 19.986], [5.25, 5.887, 22.306], [5.251, 3.358, 22.496], [6.998, 3.038, 24.316], [3.095, 1.992, 20.188], [8.75, 8.613, 22.5], [5.363, -0.331, 20.176], [7.0, 4.476, 22.786], [10.503, 5.844, 24.258], [10.498, 0.594, 24.27], [7.292, 10.003, 20.612], [1.749, 8.608, 22.501], [5.607, 1.331, 19.14], [3.468, 4.454, 20.678], [1.75, 7.135, 23.89], [3.503, 9.885, 20.762], [4.918, 3.135, 20.168], [8.751, 3.362, 22.504], [8.215, 2.254, 19.164], [1.886, 0.568, 18.083], [1.741, 3.166, 17.937], [5.269, 8.886, 17.066], [5.258, 0.636, 22.309], [8.75, 5.89, 22.304], [3.497, 8.284, 24.32], [6.365, 2.762, 16.45], [1.853, 8.302, 19.524], [3.168, 8.775, 17.164], [7.144, 1.395, 17.6], [1.75, 1.888, 23.895], [8.478, 4.402, 19.343], [5.25, 7.137, 23.893], [4.001, 3.922, 15.714], [4.699, 0.159, 16.251], [10.502, 4.474, 22.787], [3.501, 5.841, 24.262], [1.755, 5.885, 22.304], [10.499, 8.285, 24.317], [3.5, 9.722, 22.792], [10.444, 5.931, 17.225], [7.0, 5.844, 24.261], [7.001, 8.286, 24.319], [8.751, 0.642, 22.309], [1.733, 3.571, 19.872], [1.752, 3.355, 22.5], [6.298, 5.518, 15.128], [3.502, 3.035, 24.317], [3.501, 4.474, 22.787], [8.75, 7.14, 23.888], [5.252, 1.89, 23.891], [3.503, 0.593, 24.261], [9.071, 0.595, 20.147], [1.746, 0.635, 22.312], [5.004, 8.63, 19.021], [4.523, 3.707, 18.365], [7.001, 9.728, 22.794], [0.204, 1.808, 17.525], [10.504, 9.765, 20.696], [9.763, 3.954, 17.588], [8.751, 1.89, 23.895], [5.889, 8.22, 15.236], [7.027, 9.886, 17.291], [7.005, 0.595, 24.269], [10.479, 4.439, 20.634], [9.491, 0.061, 18.245], [2.998, 7.138, 18.444], [2.366, 5.548, 12.932], [4.407, 4.502, 13.764], [2.696, 3.165, 13.156], [0.723, 9.324, 15.977], [3.226, 1.992, 16.688], [1.18, 1.61, 15.77], [9.048, 9.381, 16.373], [0.964, 0.081, 14.149], [1.284, 1.096, 12.268], [9.455, 6.218, 19.031], [9.279, 7.308, 16.586], [2.708, 7.629, 12.719], [8.818, 1.733, 16.457], [0.35, 1.802, 19.858], [8.278, 3.771, 15.848], [6.052, 3.415, 13.08], [4.952, 10.061, 14.106], [0.456, 6.866, 20.486], [1.643, 5.711, 18.948], [4.697, 6.659, 13.484]]}, "notes_on_the_results": {"known_limit": "Where our DFT code holds a lanthanide's 4f shell in the core, it uses pslibrary's PAW files with an added f projector. That projector was set by agreement with VASP, so a repeat in VASP isn't wholly independent. "}, "run_times": ["melt and quench of 2 cells with the learned potential PET-MAD, 64 runs (164 atoms): 1,991 to 6,834 s each on 4 vCPUs (AMD EPYC, Intel Xeon).", "r²SCAN relaxation in our DFT code, 128 runs (164 atoms): 151 to 884 s each on 16 vCPUs (AMD EPYC, Intel Xeon).", "HSE06 single point in our DFT code, 4 runs (164 atoms): 485 to 964 s each on 16 vCPUs (AMD EPYC, Intel Xeon)."]}